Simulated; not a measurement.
{"formula": "BaB6", "space_group": "Pm-3m", "property": "relaxed structure and ground state", "method": {"name": "revPBE", "program": "dft", "in_general": "The crystal is relaxed with density functional theory in a plane-wave PAW code, using revPBE, a GGA functional, with spin. DFT starts from a learned potential's guess (PET-MAD or PET-OMat) where that lies near the starting structure, and from the starting structure too where the guess goes far. A few collinear magnetic orders are tried wherever a moment survives, and the relaxation keeps the starting symmetry unless such an order lowers it. All this is at 0 K, for perfectly ordered crystals, without zero-point energy, spin–orbit coupling, a Hubbard U or long-range dispersion forces."}, "structure": {"cell": {"a": 4.292}, "sites": [["Ba", "1a", 0, 0, 0], ["B", "6f", 0.2053, 0.5, 0.5]], "relaxed_in": "revPBE", "starting_structure": "a measured one from the Crystallography Open Database", "before_relaxation": {"space_group": "Pm-3m", "cell": {"a": 4.268}, "sites": [["Ba", "1a", 0, 0, 0], ["B", "6f", 0.207, 0.5, 0.5]]}}, "values": {"volume_Å3_per_atom": 11.3, "density_g_per_cm3": 4.25, "formation_energy_eV_per_atom": -0.424, "band_gap_eV": 0.0, "magnetic_order": "none"}, "measured": ["Measured at an unlisted temperature: a = 4.268 Å (Comptes Rendus Hebdomadaires des Seances de l'Academie des Sciences 234, 2621, 1952; COD 1009052). The relaxed volume is 1.7% larger. In the measured cell, the relaxed fractional coordinates put every atom within 0.01 Å of its measured place."], "notes_on_the_results": {"notes": ["Relaxed BaB₆: space group Pm-3m, 7 atoms in the primitive cell, 11.30 Å³ per atom, 4.25 g/cm³", "Neighbours: Ba has 24 B at 3.16 Å. B has 5 B (1 at 1.76 and 4 at 1.79 Å) and 4 Ba at 3.16 Å.", "Formation energy: −0.424 eV per atom, from bcc Ba (space group Im-3m) and α-rhombohedral B (space group R-3m).", "Magnetism: no moments survive from a start with parallel spins.", "Band gap (revPBE): none, or under 0.05 eV, as the valence and conduction bands touch or nearly do. The density of states at the Fermi level, averaged over about 0.1 eV, is under 0.02 per eV per atom."]}, "run_times": {"this_calculation": ["revPBE single point, 4 runs (7 atoms): from 1 s (128 k-points, light settings) to 3 s (108 k-points, spin-polarised) on 4 vCPUs (Intel Xeon), summing to 8 s.", "revPBE relaxation, 2 runs (7 atoms): 5 s (500 k-points, 4 steps) and 13 s (256 k-points, 5 steps) on 4 vCPUs (Intel Xeon).", "revPBE single point with band energies, 4 runs (7 atoms, 7×7×7 k-mesh): from 2 s (bands at 10 k-points) to 12 s (bands at 340 k-points) on 4 vCPUs (Intel Xeon), summing to 22 s.", "Together these used 3.2 vCPU-minutes."]}}